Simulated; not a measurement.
{"formula": "C12H16CdN2O8", "space_group": "C2/m", "property": "electric field gradients and quadrupole couplings", "method": {"name": "r²SCAN+rVV10", "program": "dft", "known_error": "In our tests on 74 crystals, 83 quadrupole couplings of various elements lay typically 10% from the measured ones, and within 25% four times in five, though small ones can be far off."}, "notes": ["The gradients are for atoms at rest. Vzz is the tensor's principal value of largest size. A coupling is the size of eQVzz/h, for the isotope's tabulated quadrupole moment Q (Stone, IAEA, INDC(NDS)-0833, 2021). A site's number counts its element's sites in the structure's order.", "Our tests had no ²H, and no ¹⁴N in a molecule. Where water or a CH₃, NH₃ or NH₄ group turns, a measured coupling is an average, and can be far smaller.", "The remaining notes are on the crystal's structure and ground state.", "In a crystal of molecules, the gap in r²SCAN+rVV10 was typically 35 to 45% narrower than by G₀W₀ in our tests."], "caution": "Some of these results are doubtful; see the notes after them.", "values": {"sites": {"N": {"Vzz_1e21_V_per_m2": -7.21, "asymmetry": 0.19, "Vzz_axis": "at 59° to its shortest bond (to C)", "isotope": "14N", "quadrupole_coupling_size_MHz": 3.56, "highest_NQR_line_MHz": 2.84}, "H1": {"Vzz_1e21_V_per_m2": 2.78, "asymmetry": 0.06, "isotope": "2H", "quadrupole_coupling_size_MHz": 0.192, "highest_NQR_line_MHz": 0.147}, "H2": {"Vzz_1e21_V_per_m2": 2.69, "asymmetry": 0.07, "isotope": "2H", "quadrupole_coupling_size_MHz": 0.186, "highest_NQR_line_MHz": 0.143}, "H3": {"Vzz_1e21_V_per_m2": 2.87, "asymmetry": 0.07, "isotope": "2H", "quadrupole_coupling_size_MHz": 0.199, "highest_NQR_line_MHz": 0.152}, "H4": {"Vzz_1e21_V_per_m2": 2.75, "asymmetry": 0.04, "isotope": "2H", "quadrupole_coupling_size_MHz": 0.19, "highest_NQR_line_MHz": 0.144}, "H5": {"Vzz_1e21_V_per_m2": 3.29, "asymmetry": 0.12, "isotope": "2H", "quadrupole_coupling_size_MHz": 0.227, "highest_NQR_line_MHz": 0.177}, "H6": {"Vzz_1e21_V_per_m2": 3.35, "asymmetry": 0.1, "isotope": "2H", "quadrupole_coupling_size_MHz": 0.232, "highest_NQR_line_MHz": 0.179}, "Cd": {"Vzz_1e21_V_per_m2": -7.16, "asymmetry": 0.32}, "C1": {"Vzz_1e21_V_per_m2": 3.49, "asymmetry": 0.69}, "C2": {"Vzz_1e21_V_per_m2": 3.81, "asymmetry": 0.26}, "C3": {"Vzz_1e21_V_per_m2": 2.56, "asymmetry": 0.32}, "C4": {"Vzz_1e21_V_per_m2": 3.16, "asymmetry": 0.75}, "C5": {"Vzz_1e21_V_per_m2": 3.02, "asymmetry": 0.06}, "C6": {"Vzz_1e21_V_per_m2": 4.51, "asymmetry": 0.13}, "O1": {"Vzz_1e21_V_per_m2": -13.8, "asymmetry": 0.48, "isotope": "17O", "quadrupole_coupling_size_MHz": 8.52, "highest_NQR_line_MHz": 2.45}, "O2": {"Vzz_1e21_V_per_m2": -14.1, "asymmetry": 0.47, "isotope": "17O", "quadrupole_coupling_size_MHz": 8.75, "highest_NQR_line_MHz": 2.52}, "O3": {"Vzz_1e21_V_per_m2": -11.7, "asymmetry": 0.87, "isotope": "17O", "quadrupole_coupling_size_MHz": 7.26, "highest_NQR_line_MHz": 1.96}}}, "structure": {"cell": {"a": 14.27, "b": 6.737, "c": 8.45, "beta": 116.67}, "sites": [["N", "4i", 0.1595, 0, 0.251], ["H", "4i", 0.0839, 0, 0.4105], ["H", "4i", 0.2485, 0, 0.1138], ["H", "4i", 0.4189, 0, 0.3828], ["H", "4i", 0.4193, 0, 0.6831], ["H", "8j", 0.1032, 0.1689, 0.8214], ["H", "8j", 0.1056, 0.33, 0.9596], ["Cd", "2a", 0, 0, 0], ["C", "4i", 0.1594, 0, 0.4089], ["C", "4i", 0.2446, 0, 0.7395], ["C", "4i", 0.2512, 0, 0.5674], ["C", "4i", 0.2518, 0, 0.245], ["C", "4i", 0.347, 0, 0.3964], ["C", "4i", 0.347, 0, 0.5609], ["O", "4i", 0.154, 0, 0.7305], ["O", "4i", 0.3293, 0, 0.8802], ["O", "8j", 0.0597, 0.238, 0.8672]], "relaxed_in": "r²SCAN+rVV10", "starting_structure": "a measured one from the Crystallography Open Database"}, "ground_state": {"method": "r²SCAN+rVV10", "program": "dft", "energy_above_hull_meV_per_atom": 139, "magnetic_order": "none"}, "notes_on_the_results": {"notes": ["By Löwdin's projections, N's p orbital along the axis of Vzz holds 1.59 electrons, and the two across it 1.19 each on average. These counts move charge from anions to cations, so they compare only between sites with like neighbours, and to about 0.03 electron. In our tests such counts followed large changes of a gradient, but not always those of about 10%.", "Where the asymmetry is near 1, Vzz's sign and axis say little.", "The remaining notes are on the crystal's structure and ground state.", "Its volume ends 6% smaller than in the measured structure from which it began. The calculation leaves out thermal and zero-point expansion."]}, "run_times": {"this_property": ["r²SCAN+rVV10 single point with electric field gradients (39 atoms, 120 k-points): 18 s on 16 vCPUs (Intel Xeon).", "r²SCAN+rVV10 single point (39 atoms, 120 k-points): 23 s on 16 vCPUs (Intel Xeon).", "Together these used 11 vCPU-minutes."]}}